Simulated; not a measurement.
{"formula": "Cu2ZnSiTeSe3", "space_group": "Cm", "property": "surface energy and band edges", "of": {"face": "(0 0 1)", "terminations": ["half a plane of Cu, with 2 Se at 1.32 Å beneath it as cut", "half a plane of Cu, with Te at 1.42 Å beneath it as cut"]}, "method": {"name": "r²SCAN on a slab", "program": "dft"}, "notes": ["The cut leaves half of one plane on each side, and a face that ends in a whole plane can have very different values.", "The cut breaks 9.4 Cu–Se (2.40 to 2.41 Å) and 3.1 Cu–Te (2.54 Å) bonds per nm², for the two new faces together.", "The slab's two sides differ, so its energy and stress are their means, and any pair of numbers is in the order of the terminations.", "The slab is bare and stoichiometric. A learned potential (PET-OMat) chose its cut.", "The values leave out spin–orbit coupling.", "The remaining notes are on the crystal's structure and ground state.", "r²SCAN puts Cu's and Ag's filled d levels too high, so such a compound's gap is typically 0.6 to 1.1 eV too narrow, and can close."], "caution": "Some of these results are doubtful; see the notes after them.", "values": {"mean_surface_energy_J_per_m2": null, "ionisation_energy_eV": null, "electron_affinity_eV": null}, "structure": {"cell": {"a": 8.013, "b": 7.932, "c": 6.888, "beta": 124.97}, "sites": [["Cu", "4b", 0, 0.2351, 0], ["Zn", "2a", 0.4957, 0, 0.4789], ["Si", "2a", 0.9779, 0, 0.4797], ["Te", "2a", 0.3614, 0, 0.7488], ["Se", "2a", 0.873, 0, 0.7303], ["Se", "4b", 0.3649, 0.264, 0.2343]], "relaxed_in": "r²SCAN", "starting_structure": "a calculated one from the Open Quantum Materials Database", "slab": {"atoms": 32, "thickness_A": 22.6, "surface_cell": {"a": 5.64, "b": 5.64, "gamma": 90.6}}}, "ground_state": {"method": "r²SCAN", "program": "dft", "energy_above_hull_meV_per_atom": 30, "magnetic_order": "none"}, "notes_on_the_results": {"notes": ["As cut, the slab has an electric field inside, from a polar cut or from charge that passes between its sides, and it wasn't relaxed. Another termination of this face needn't have one. Such a field tilts a slab's levels, and makes its energy depend on its thickness. So its figures are unreliable, and none is given as a value."], "on_the_method": {"known_error": "None applies, since it gives no value."}}, "run_times": {"this_property": ["The learned potential PET-OMat, first guess at the structure, which DFT may not use (8 atoms): 9 s on 4 vCPUs (Intel Xeon).", "The learned potential PET-OMat, screening and relaxations of candidate slabs, 4 runs (at most 128 atoms): from 54 s (1 face) to 3.4 min (14 faces) on 16 vCPUs (AMD EPYC), summing to 6.6 min.", "r²SCAN single point, 20 runs: from 21 s (48 atoms, 6 k-points, cell with vacuum) to 4.6 min (64 atoms, 48 k-points, cell with vacuum) on 16 vCPUs, summing to 29 min.", "r²SCAN single point, 2 runs (8 atoms): 14 s (150 k-points) and 27 s (225 k-points) on 4 vCPUs (AMD EPYC).", "r²SCAN relaxation in a fixed cell, 4 runs (12 k-points, cell with vacuum): from 1.7 min (48 atoms, 6 steps) to 3.2 min (64 atoms, 8 steps) on 16 vCPUs (AMD EPYC), summing to 11 min.", "r²SCAN single point with band energies, 2 runs (64 atoms, 15 k-points, bands at 17 k-points, cell with vacuum): 2.9 to 3.0 min each on 16 vCPUs (AMD EPYC).", "r²SCAN single point with band energies, 2 runs (8 atoms, bands at 1 k-point): 9 s (75 k-points) and 15 s (5×5×5 k-mesh) on 4 vCPUs (AMD EPYC).", "HSE06 single point with band energies (8 atoms, 75 k-points, bands at 3 k-points): 43 s on 16 vCPUs (Intel Xeon).", "HSE06 single point, 2 runs (48 atoms, 6 k-points, cell with vacuum): 3.9 to 4.1 min each on 16 vCPUs (AMD EPYC).", "Together these used 16 vCPU-hours.", "These runs were for 5 cuts of its faces together."]}}